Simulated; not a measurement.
{"formula": "V2Ni6Cu", "space_group": "P4_2/mnm", "property": "orbital make-up of the electronic states", "method": {"name": "r²SCAN, with Löwdin's projections of the states", "program": "our DFT code", "known_error": "In our tests on 61 crystals, our DFT code and VASP agreed within 0.05 eV on a centre and 1 point on a share nine times in ten, but another choice of orbitals often changes a share by 10 to 60% of itself, and typically moves a centre by 0.1 eV, or by 0.3 for an early metal's d and 0.7 for a metal's p."}, "notes": ["Our DFT code projects the states on free atoms' orbitals, made orthogonal by Löwdin's method, and our own script averages over energy, so counts and shares are approximate.", "A shell's centre is the mean energy of the middle 80% of its filled states, over all its element's atoms, and its marks are the means around their 10% and 90% points. Its count includes its share of the bonds, so a formally empty shell has one too.", "Energies are from the Fermi level, and states are counted down to −12 eV, or −17 for V 3d. A shell may have gaps between its marks, so its centre is a mean and needn't be a level. Weight in a distant band can pull a mark far out, and the centre too.", "Densities of states are of both spins, and are converged to about 5%, except beside narrow peaks and in dips. Those at the Fermi level are averaged over about 0.1 eV, so beside a steep edge they take in its tail.", "The rest of the states lies in shells that aren't named, such as most elements' outer s, or in no orbital, as between the atoms. Most metals' empty p shells aren't projected on, so their neighbours' counts and shares take in part of that weight."], "values": {"filled_shells": {"V 3d": {"electrons_per_atom": 4.0, "centre_eV": -2.46, "lower_mark_eV": -4.7, "upper_mark_eV": -0.4}, "Ni 3d": {"electrons_per_atom": 8.8, "centre_eV": -2.18, "lower_mark_eV": -4.0, "upper_mark_eV": -0.7}, "Cu 3d": {"electrons_per_atom": 9.7, "centre_eV": -3.54, "lower_mark_eV": -4.7, "upper_mark_eV": -1.7}}, "states_at_the_fermi_level_per_eV_per_atom": 0.88, "mean_states_per_eV_per_atom_in_ranges_from_the_fermi_level": {"−1.5 to 0 eV": 1.57, "−0.3 to 0 eV": 0.9, "0 to 0.3 eV": 0.78, "0 to 1.5 eV": 1.02}, "shares_at_the_fermi_level_percent": {"Ni 3d": 55, "V 3d": 30, "Cu 3d": 2, "the rest": 13}, "states_at_the_fermi_level_per_eV_per_atom_of_its_element": {"V 3d": 1.2, "Ni 3d": 0.72, "Cu 3d": 0.16}}, "structure": {"cell": {"a": 7.491, "c": 3.511}, "sites": [["V", "4f", 0.3225, 0.3225, 0], ["Ni", "4g", 0.3385, 0.6615, 0], ["Ni", "8i", 0.0051, 0.6684, 0], ["Cu", "2a", 0, 0, 0]], "relaxed_in": "r²SCAN", "starting_structure": "a calculated one from the Alexandria database"}, "ground_state": {"method": "r²SCAN", "program": "our DFT code", "energy_above_hull_meV_per_atom": 53, "magnetic_order": "none"}, "notes_on_the_results": {"notes": ["Within 1.5 eV of the Fermi level the density of states, per eV and atom and averaged over about 0.1 eV, is highest (2.36) at −1.35 eV. Within 1.5 eV of the Fermi level it is lowest (0.34) at +0.40 eV."]}, "run_times": {"this_property": ["Our DFT code, r²SCAN single point with density of states (18 atoms, 250 k-points, 1,539-point k-mesh for the density of states): 25 s on 16 vCPUs (AMD EPYC)."]}}